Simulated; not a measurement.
{"film": "amorphous Ga₂O₃", "defect": "one H in an oxygen vacancy", "method": "Plane-wave PAW DFT in VASP 6.6.1, with the potentials In_d, Ga_d_GW, Zn, O and H, at 450 eV, in a periodic amorphous cell of about 72 metal atoms, made self-consistent at the one k-point (¼, ¼, ¼). Each run begins with a rough one in PBEsol, which in a charged cell gives a BRMIX warning, as it starts from neutral atoms. Every run is a single point at a structure that r²SCAN relaxed in our DFT code, in a cell that a learned potential had quenched. A defect's structure is a minimum from a search about one site. It needn't be the lowest there, nor its charge the stable one. The cell has one defect for about 100 O, and a uniform background cancels any charge. Its O are matched to the perfect film's by the least movement, which also names any vacant site, and a distance from the defect is from the nearest of that site and its H. r²SCAN and LAK are meta-GGAs, and HSE06 is a screened hybrid. A quadrupole coupling, as NMR sees it, is C_Q = eQV_zz/h, where V_zz is the largest principal value in size of the electric field gradient at the nucleus, with the atoms at rest and no spin. η is that tensor's asymmetry, from 0 to 1, and near 1 the sign of C_Q means little. Q is 2.85783 for ²H, −25.58 for ¹⁷O, 772 for ¹¹⁵In, 107 for ⁷¹Ga and 122 for ⁶⁷Zn, in mb (Pyykkö, Mol. Phys. 116, 1328, 2018), the last good to 8%. The cores are frozen, so their polarisation is left out. The atoms described are any H, any hydroxyl's O, the nearest metal to any H on metal and, where electrons are trapped, the nearby metal or pair of metals whose spheres gain most s electrons in r²SCAN. Beside an H, those must also match the metals that hold the electrons in our DFT code. If that leaves no O or no metal, the most changed one is added, which is that within 4 Å whose 1s level the defect moves most, up or down. In, Ga and Zn count as bonded to O within 2.65, 2.35 and 2.5 Å, and to H within 2.45, 2.2 and 2.25, and H to O within 1.3.", "film's_making": "The film is modelled by 8 cubic, periodic and stoichiometric cells of 180 atoms, with no surface and no hydrogen of their own. A learned potential cooled each from a melt, at 10 K/ps from 1,900 to 700 K, at no pressure. r²SCAN relaxed the cells to zero pressure, though a cube keeps a shear stress of about 1 GPa, and aged them: it put a vacancy (neutral, and +2) or a proton at each O, or a hydride beside each metal atom, relaxed, undid that and relaxed again, and kept any form that was over 0.04 eV lower with no O–O or metal–metal bond. A wider search can still find lower ones. A sputtered or ALD film isn't made so, and its structure may differ.", "known_errors": "Against PySCF's r²SCAN with all electrons in 11 small molecules, the gradients at In, Ga and Zn were on average 10 to 12% too small with the usual potentials, and 2 to 4% with semicore ones, which free the next s and p shells. With either they were about 4% too small at O, and 3% too large at H. In four cells of amorphous InGaZnO₄, semicore potentials raised In's by 10%, Ga's by 9% and Zn's by 4%. No value here is corrected for that. In five defects' cells with the usual potentials, a cutoff of 600 eV or four k-points moved an element's in r²SCAN by under 1% on average. No larger cell was tried, and no second code has repeated a film.", "lab_check": "Against seven measured couplings of Zn, Ga and O in crystalline oxides and hydroxides, r²SCAN's median miss was 20%, which misses our bar of 15%, LAK's 20% and HSE06's 18%. r²SCAN's were 20 to 26% too small at three Ga, 43% at the one Zn, and up to 17% too large at three O. With semicore potentials, which we tried afterwards, its median miss was 18%. We found none at In or H, or in a film.", "series": "Quadrupole couplings: single H atoms in oxygen vacancies in amorphous Ga₂O₃", "cell": {"name": "cell 5, site 136", "atoms_with_no_defect": "Ga72 O108", "side_Å": 12.87, "film's_density_g/cm³": 5.26}, "charge": "+1", "hydrogen_is": "H on metal", "metals_about_the_vacant_site_in_the_perfect_film": "Ga3", "atoms_within_4_Å_of_the_defect_or_described_below,_by_their_numbers_in_this_cell,_xyz_in_Å": "the vacant site: -0.44 -0.32 -0.16; H 179: 0.00 0.00 0.00; Ga 60: 0.25 1.62 -0.31; Ga 36: 0.76 -1.49 -0.43; O 150: -0.98 -1.89 -1.21; Ga 58: -2.49 -1.24 -0.44; O 103: 1.10 1.81 1.44; O 144: 2.33 -0.91 0.54; O 170: -1.45 2.25 0.01; O 156: -2.94 -0.14 0.99; O 74: -0.56 1.31 -2.45; O 100: 1.61 -1.07 -2.07; O 122: 1.81 1.94 -1.29; Ga 33: 2.43 0.55 1.69; O 172: 0.57 -3.31 0.02; Ga 45: -2.75 1.63 1.18; O 84: -3.20 -0.50 -1.98; Ga 16: -1.92 0.27 -3.10; Ga 26: 2.52 0.49 -2.20; O 104: -3.13 -2.54 0.70; O 177: -0.11 -1.86 3.22; Ga 55: -0.62 -3.81 -1.44", "nuclei": [{"nucleus": "²H of atom 179", "is": "an H on metal", "neighbours_(and_how_many_O_each_metal_has)": "Ga at 1.67 Å (4 O), Ga at 1.72 Å (4 O); nearest O at 2.45 and 2.56 Å", "C_Q_MHz": {"r²SCAN": 0.084, "LAK": 0.087, "HSE06": 0.087}, "η": {"r²SCAN": 0.22, "LAK": 0.22, "HSE06": 0.22}}, {"nucleus": "¹⁷O of atom 172", "is": "the most changed O within 4 Å", "neighbours_(and_how_many_O_each_metal_has)": "Ga at 1.83 Å (5 O), Ga at 1.89 Å (4 O), Ga at 1.94 Å (5 O)", "from_the_defect_Å": 3.16, "in_the_perfect_film": "Ga at 1.84 Å (4 O), Ga at 1.88 Å (5 O), Ga at 1.89 Å (4 O)", "moved_from_there_Å": 0.11, "in_the_perfect_film_in_r²SCAN": {"C_Q_MHz": 5.87, "η": 0.44}, "C_Q_MHz": {"r²SCAN": 5.69, "LAK": 5.31, "HSE06": 5.89}, "η": {"r²SCAN": 0.26, "LAK": 0.26, "HSE06": 0.27}}, {"nucleus": "⁷¹Ga of atom 60", "is": "the nearest metal to an H on metal", "neighbours": "O at 1.84, 1.87, 1.95 and 2.31 Å; H at 1.67 Å; nearest metal Ga at 3.15 Å", "from_the_defect_Å": 1.67, "in_the_perfect_film": "O at 1.83, 1.91, 1.92, 2.03 and 2.16 Å; nearest metal Ga at 3.13 Å", "moved_from_there_Å": 0.23, "in_the_perfect_film_in_r²SCAN": {"C_Q_MHz": -20.8, "η": 0.12}, "C_Q_MHz": {"r²SCAN": -21.7, "LAK": -21.9, "HSE06": -22.6}, "η": {"r²SCAN": 0.32, "LAK": 0.3, "HSE06": 0.32}}], "other_atoms_within_4_Å": {"columns": "the atom (and its neighbours), its distance from the defect in Å, C_Q in MHz in the perfect film in r²SCAN, the same here in r²SCAN, LAK and HSE06, and η here in r²SCAN", "rows": ["Ga 36 (4 O and 1 H, was 4 O) 1.70 11.8 15.3 15.4 16.1 0.69", "O 150 (Ga3) 1.96 6.05 5.04 4.73 5.18 0.53", "Ga 58 (4 O, was 5 O) 2.27 -8.1 31.9 31.9 32.7 0.40", "O 103 (Ga3) 2.56 5.69 5.26 4.90 5.43 0.39", "O 144 (Ga3) 2.56 5.33 5.57 5.23 5.75 0.35", "O 170 (Ga3) 2.67 6.39 6.56 6.21 6.73 0.57", "O 156 (Ga3) 2.76 4.83 5.44 5.00 5.66 0.27", "O 74 (Ga3) 2.82 6.08 6.12 5.76 6.30 0.46", "O 100 (Ga3) 2.83 6.02 6.16 5.80 6.33 0.33", "O 122 (Ga3) 2.95 6.26 5.98 5.66 6.15 0.15", "Ga 33 (4 O) 3.01 -16.1 -14.9 -15.0 -15.4 0.72", "Ga 45 (4 O) 3.31 -22.3 -16.6 -16.5 -17.0 0.10", "O 84 (Ga3) 3.31 5.53 5.72 5.36 5.90 0.13", "Ga 16 (4 O) 3.34 14.9 17.9 18.0 18.5 0.91", "Ga 26 (4 O) 3.38 10.1 -11.8 -12.0 -12.4 0.71", "O 104 (Ga3) 3.59 6.15 5.76 5.42 5.92 0.29", "O 177 (Ga2) 3.71 5.75 5.93 5.61 6.08 0.73", "Ga 55 (5 O, was 4 O) 3.72 -28.0 -17.9 -18.1 -18.6 0.19"]}, "run_times": ["r²SCAN ground state, with core levels and field gradients, in VASP, 2 runs (180 atoms): 679 to 764 s each on 16 vCPUs (AMD EPYC).", "LAK ground state, with core levels and field gradients, in VASP (180 atoms): 679 s on 16 vCPUs (AMD EPYC).", "HSE06 ground state, with core levels and field gradients, in VASP (180 atoms): 3,218 s on 16 vCPUs (Intel Xeon)."]}